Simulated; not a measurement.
{"formula": "NaSn2VBr8", "space_group": "P2/m", "property": "electric field gradients and quadrupole couplings", "method": {"name": "r²SCAN+U+rVV10 (U = 1 eV on V)", "program": "dft", "known_error": "In our tests on 74 crystals, none a known magnet or with a U, 83 quadrupole couplings lay typically 10% from the measured ones, but small ones can be far off, and in four salts with nearly degenerate d orbitals Fe's Mössbauer splittings were mostly 1.6 to 3 times too large."}, "notes": ["The gradients are for atoms at rest. Vzz is the tensor's principal value of largest size. A coupling is the size of eQVzz/h, for the isotope's tabulated quadrupole moment Q (Stone, IAEA, INDC(NDS)-0833, 2021). A site's number counts its element's sites in the structure's order.", "Spin–orbit coupling is left out, which can move the gradients at and beside Sn. In our tests it moved some heavy elements' by next to nothing, and Bi's in Bi₂Se₃ by over half.", "The gradients are those of the magnetic state, whose order, uneven filling of the orbitals or slight distortion can give a site a gradient or an asymmetry that the structure's symmetry forbids. Where it makes a site's atoms differ, the largest is given. An NQR line leaves out the hyperfine field of that order, which would split it.", "The remaining notes are on the crystal's structure and ground state.", "In our tests on five chlorides and bromides, the gap in r²SCAN with a U was up to 1.5 eV too narrow.", "r²SCAN+U+rVV10 can choose the wrong magnetic order, or give one to a crystal that really has none."], "caution": "The crystal's structure or ground state is in some doubt; see the notes after the results.", "structure": {"cell": {"a": 6.479, "b": 8.123, "c": 6.975, "beta": 92.6}, "sites": [["Na", "1a", 0, 0, 0], ["Sn", "2l", 0.5, 0.2609, 0.5], ["V", "1b", 0, 0.5, 0], ["Br", "2m", 0.266, 0, 0.6475], ["Br", "2n", 0.1938, 0.5, 0.695], ["Br", "4o", 0.2411, 0.2717, 0.1372]], "relaxed_in": "r²SCAN+U+rVV10 (U = 1 eV on V)", "starting_structure": "a calculated one from the Alexandria database"}, "values": {"sites": {"Na": {"Vzz_1e21_V_per_m2": 0.8, "asymmetry": 0.62, "isotope": "23Na", "quadrupole_coupling_size_MHz": 2.01, "highest_NQR_line_MHz": 1.07}, "Sn": {"Vzz_1e21_V_per_m2": -3.98, "asymmetry": 0.29}, "V": {"Vzz_1e21_V_per_m2": -6.53, "asymmetry": 0.51, "isotope": "51V", "quadrupole_coupling_size_MHz": 8.21, "highest_NQR_line_MHz": 1.71}, "Br1": {"Vzz_1e21_V_per_m2": -20.6, "asymmetry": 0.28, "Vzz_axis": "at 88° to its shortest bond (to Sn)", "isotope": "79Br", "quadrupole_coupling_size_MHz": 154, "highest_NQR_line_MHz": 78.0}, "Br2": {"Vzz_1e21_V_per_m2": 23.1, "asymmetry": 0.27, "Vzz_axis": "towards a neighbouring V", "isotope": "79Br", "quadrupole_coupling_size_MHz": 173, "highest_NQR_line_MHz": 87.4}, "Br3": {"Vzz_1e21_V_per_m2": 23.1, "asymmetry": 0.55, "Vzz_axis": "at 17° to its shortest bond (to V)", "isotope": "79Br", "quadrupole_coupling_size_MHz": 172, "highest_NQR_line_MHz": 90.4}}}, "ground_state": {"method": "r²SCAN+U+rVV10", "program": "dft", "energy_above_hull_meV_per_atom": 67, "magnetic_order": "antiferromagnetic"}, "notes_on_the_results": {"notes": ["By Löwdin's projections, Br1's p orbital along the axis of Vzz holds 1.93 electrons, and the two across it 1.72 each on average; Br2's p orbital along the axis of Vzz holds 1.66 electrons, and the two across it 1.86 each on average; Br3's p orbital along the axis of Vzz holds 1.68 electrons, and the two across it 1.89 each on average. These counts move charge from anions to cations, so they compare only between sites with like neighbours, and to about 0.03 electron. In our tests such counts followed large changes of a gradient, but not always those of about 10%.", "The remaining notes are on the crystal's structure and ground state.", "The electrons with a U may settle in several states, and this is the lowest that a search found in this cell."]}, "run_times": {"this_property": ["r²SCAN+U+rVV10 single point with electric field gradients (24 atoms, 54 k-points, spin-polarised): 71 s on 16 vCPUs (Intel Xeon).", "r²SCAN+U+rVV10 single point (24 atoms, 54 k-points, spin-polarised): 81 s on 16 vCPUs (Intel Xeon).", "Together these used 41 vCPU-minutes."]}}